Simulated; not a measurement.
{"formula": "SnMoF5", "space_group": "C2/c", "property": "Bader charges", "method": {"name": "r²SCAN+U (U = 2.7 eV on Mo), with Bader's analysis of the density", "program": "our DFT code", "known_error": "In our tests on over 100 crystals, our DFT code's and VASP's mean charges of an element differed by 0.01 e in the median, and by about 0.3 e at most, in perchlorates, where our DFT code's match a calculation with all the electrons."}, "notes": ["A Bader charge is not an oxidation state: in a salt it's usually smaller, and in an alloy it also counts how the atoms share the space.", "Our own script averages the atoms' charges, and gives any maximum of the density on a bond between two like atoms of a non-metal or metalloid to those atoms.", "The values leave out spin–orbit coupling.", "The remaining notes are on the crystal's structure and ground state.", "The gap in r²SCAN+U may be too narrow, but a U on Mo or W can also open a gap in a crystal that is really a metal.", "r²SCAN+U can choose the wrong magnetic order, or give one to a crystal that really has none."], "caution": "The crystal's structure or ground state is in some doubt; see the notes after the results.", "structure": {"cell": {"a": 7.388, "b": 7.553, "c": 7.712, "beta": 98.44}, "sites": [["Sn", "4e", 0, 0.5402, 0.25], ["Mo", "4a", 0, 0, 0], ["F", "4e", 0, 0.1028, 0.25], ["F", "8f", 0.0974, 0.2369, 0.6168], ["F", "8f", 0.2702, 0.0703, 0.0103]], "relaxed_in": "r²SCAN+U (U = 2.7 eV on Mo)", "starting_structure": "a calculated one from the Alexandria database"}, "values": {"mean_charges_e": {"Sn": 1.66, "Mo": 2.2, "F": -0.77}, "mean_basin_volumes_Å3": {"Sn": 21.6, "Mo": 12.9, "F": 14.4}}, "ground_state": {"method": "r²SCAN+U", "program": "our DFT code", "energy_above_hull_meV_per_atom": 23, "magnetic_order": "antiferromagnetic"}, "notes_on_the_results": {"notes": ["The remaining notes are on the crystal's structure and ground state.", "The crystal's relaxation moved far from the starting structure."]}, "run_times": {"this_property": ["Our DFT code, r²SCAN+U single point with Bader charges (14 atoms, 192 k-points, spin-polarised): 36 s on 16 vCPUs (AMD EPYC)."]}}